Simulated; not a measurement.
{"formula": "NaAsI3", "space_group": "C2/m", "property": "relaxed structure and formation energy", "method": {"name": "r²SCAN+rVV10", "program": "dft"}, "notes": ["A learned potential took the relaxation's first steps, and DFT finished it. No distortion of lower symmetry was looked for, except any that an order of spins or orbitals brings, so the crystal may be unstable against one.", "The values with spin–orbit coupling rest on a further run, with no atom moved. All the others leave it out.", "The hull is built from a list of measured and predicted phases of these elements, in the same method. Most of those were relaxed by a learned potential and then loosely by DFT, which in a few left the potential's cell as it was.", "A label such as I1 counts that element's sites, in the structure's order.", "The formation energy is relative to bcc Na, grey As and solid I₂.", "Our list of phases has no other structure of this formula, so none was compared.", "The gap of a halide in r²SCAN+rVV10 is typically 25 to 35% too narrow, by our tests."], "values": {"formation_energy_eV_per_atom": -0.641, "energy_above_hull_meV_per_atom": 54, "cohesive_energy_eV_per_atom": 2.35, "band_gap_eV": 1.84, "gap_is_direct": true, "least_direct_gap_eV": 1.84, "density_g_per_cm3": 4.05, "volume_Å3_per_atom": 39.2, "magnetic_order": "none", "formation_energy_with_spin_orbit_eV_per_atom": -0.631, "band_gap_with_spin_orbit_eV": 1.76, "least_direct_gap_with_spin_orbit_eV": 1.76, "dimensions_of_bonding": 3, "is_polar": false, "nearest_neighbours_Å": {"As–As": 2.48, "As–I": 2.59, "Na–I": 3.12}, "neighbours": {"Na": "6 I (2 at 3.12, 2 at 3.13 and 2 at 3.28 Å) [NaI₆ octahedron, angles 75 to 108°]", "As": "1 As at 2.48 Å and 2 I at 2.59 Å", "I1": "4 Na (2 at 3.12 and 2 at 3.13 Å)", "I2": "1 As at 2.59 Å and 1 Na at 3.28 Å"}, "lowest_mixture_of_other_formulas": [{"formula": "AsI3", "space_group": "R-3", "share_of_atoms": 0.533, "formation_energy_eV_per_atom": -0.198, "structure_is_from": "the Materials Project"}, {"formula": "NaI", "space_group": "Fm-3m", "share_of_atoms": 0.4, "formation_energy_eV_per_atom": -1.472, "structure_is_from": "the Materials Project"}, {"formula": "As", "share_of_atoms": 0.067}], "energy_above_that_mixture_meV_per_atom": 54}, "structure": {"cell": {"a": 8.846, "b": 8.547, "c": 10.392, "beta": 86.34}, "sites": [["Na", "4g", 0, 0.2466, 0], ["As", "4i", 0.0711, 0, 0.3933], ["I", "4i", 0.2488, 0, 0.0521], ["I", "8j", 0.0827, 0.2345, 0.6875]], "relaxed_in": "r²SCAN+rVV10", "before_relaxation": {"source": "a calculated one from the Alexandria database", "space_group": "C2/m", "cell": {"a": 9.053, "b": 8.779, "c": 10.808, "beta": 90}, "sites": [["Na", "4g", 0, 0.2459, 0], ["As", "4i", 0.0704, 0, 0.3994], ["I", "4i", 0.2533, 0, 0.0644], ["I", "8j", 0.0794, 0.2293, 0.6902]]}}, "notes_on_the_results": {"notes": ["Through its 6 I, Na shares edges with 4 Na, and corners with 4 Na (Na–I–Na 160°). That count leaves out As.", "No moments survive from a start with parallel spins.", "The band gap is direct, at the zone-boundary point k = (1, 0, 0). Here k is in the reciprocal axes of the conventional cell."], "on_the_method": {"known_error": "On compounds with a large volume per atom in our tests, it missed measured formation enthalpies by 0.06 eV per atom and volumes by 1.7% on average. Its competing phases and elements may have used any of our builds. Put on one zero, their energies agreed within 0.13 meV per atom in nine of ten, but about one magnetic run in fifty ended in another state."}}, "run_times": {"relaxation_and_ground_state": ["The learned potential PET-MAD, first guess at the structure, which DFT may not use (10 atoms): 11 s on 4 vCPUs (AMD EPYC).", "r²SCAN+rVV10 single point, 2 runs (10 atoms): 4 s (16 k-points) and 9 s (24 k-points, spin-polarised) on 4 vCPUs (AMD EPYC).", "r²SCAN+rVV10 relaxation, 2 runs (10 atoms): 6 s (100 k-points, 2 steps) and 20 s (24 k-points, 9 steps) on 16 vCPUs.", "r²SCAN+rVV10 single point with band energies (10 atoms, 24 k-points, bands at 79 k-points): 7 s on 16 vCPUs (AMD EPYC).", "r²SCAN+rVV10 single point with band energies, 2 runs (10 atoms, 24 k-points, bands at 15 k-points): 7 s each on 4 vCPUs (AMD EPYC).", "r²SCAN+rVV10+SOC single point with band energies (10 atoms, 16 k-points, bands at 10 k-points): 14 s on 16 vCPUs (Intel Xeon).", "Together these used 15 vCPU-minutes."]}}